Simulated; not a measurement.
{"series": "Selective deposition: a molecule's loss from a layer of pyridine on each surface, by H₂O [water]", "what_changes": "the surface", "about": "These values are gathered from the members' own records, and the series may have further members that aren't given here. A pair of members is compared in the methods that have both. The methods disagree on it if two put it in opposite orders, each by more than any stated margin, and it's otherwise too close to tell if one is within that margin. Signs are counted likewise. A percentage is null where the mean size is within the margin. Agreement between methods doesn't show that they're right.", "quantities": [{"quantity": "the energy of the fastest reaction's top, from the reactants, in eV", "methods_and_checks": ["Each member is the first loss from one small, full layer, of a molecule from its better-held half (or of the nearest pairs, for a disulfide). A molecule's going back as it came is left out of the losses by heat. Which sorts were searched depends on what lies near those molecules, such as a proton of the face's, so a difference between members may be their packings' doing. A lower path, or another reaction altogether, may exist. Plane-wave PAW DFT on slabs in the DFT code. Learned potentials proposed the structures, r²SCAN+rVV10 converged them, and any other method is a single point on those. Energies have no zero-point terms. The fastest of the searched reactions is taken for each member, by transition-state theory at 250 °C and 10 Pa, so its sort can change along the series. No rate can exceed the gas's collisions with a site. A star marks what is bound to the surface, and an amorphous face is one small patch, whose sites may not be typical. A product can fall back until its by-product leaves, or until a further step uses it up, which is assumed to take a second. An H atom that splits off an arriving molecule on a metal is assumed not to return. This method's transition states missed our check against measurements: r²SCAN+rVV10 put 18 of 19, mostly of small molecules on silicon and metals, lower against the gas than experiments do, and was off by 0.38 eV on average (76% of their mean size, or 3.7 decades in a rate at 250 °C), and rev-vdW-DF2 by 0.30 eV (59%). A second check judged r²SCAN+rVV10's mean errors by pass marks that we fixed beforehand. Its measurements are mostly of small molecules, and its desorptions mostly of weakly bound ones, near 200 K. The 55 free-energy barriers to desorption from metals were 22% off, mostly too high, which passes, but is no better than guessing one value for all (rev-vdW-DF2 was 30% off, mostly too low, and misses). Without Au and Ag r²SCAN+rVV10's error is 32%, which would miss. The 31 on bare oxides and graphite were 18% off, which passes (rev-vdW-DF2 was 29% off, and misses). The 20 prefactors of desorption were 1.5 decades off, mostly too high, which only just passes, but is no better than guessing one value for all. The 16 free-energy barriers to a first reaction on metals were 26% off, mostly too low, which misses (rev-vdW-DF2 was 26% off, mostly too low, and misses). The 14 free-energy barriers to a layer's decomposition on metals were 51% off, mostly too high, which misses, and is no better than guessing one value for all (rev-vdW-DF2 was 50% off, and misses). The worst was four times too high, in a perfect layer that left its fragments no free site, and 3 more layers gave no value. The 10 chances that a precursor reacts at a collision were 4.2 decades off, too high in 8, which misses, and is no better than guessing one value for all (rev-vdW-DF2 was 4.0 decades off, too high in 8, and misses). About half of those references are our estimates from the dose that saturates a face, whereas the calculation is for its best site. The 12 chances that H₂ or CH₄ reacts at a collision with a metal were 1.6 decades off, too high in 12, which passes (rev-vdW-DF2 was 1.0 decades off, too high in 10, and passes). The 43 full layers' densities were 27% off, which misses. On metals the outcome was right for 42 of 43 molecules that react on heating, and 18 of 27 that leave whole, which misses. Another 5 of its slowest cases hadn't ended. No rate was checked for a precursor of Mo, Ru or Hf, on a native oxide, or for any precursor on a layer. These are calculated steps on ideal slabs, and no forecast of whether or where a film grows, even where the methods agree. A rule that we built on such steps called 22 of 50 published cases of selective deposition rightly (44%), where always saying “no selectivity” gets 25."], "members": [{"member": "bare C54-TiSi₂(001)", "note": "C₅H₄N* + H₂O → pyridine + OH*. The layer is crowded, in that its weakest molecule gains 0.8 eV less than a lone one in r²SCAN+rVV10. Any one molecule's loss can relieve that, so a fast loss may only thin the layer. ", "r²SCAN+rVV10": 0.39, "rev-vdW-DF2": 0.34, "optB88-vdW": 0.34}, {"member": "bare Cu(111)", "note": "C₅H₄N* + H₂O → pyridine + OH*. A stretch of its way has no located saddle, and a higher one may lie there. Its cell is the wider one.", "r²SCAN+rVV10": 0.66, "rev-vdW-DF2": 0.75, "optB88-vdW": 0.67}, {"member": "bare Mo(110)", "note": "C₅H₄N* + H₂O → pyridine + OH*. In r²SCAN+rVV10 its products lie 0.32 eV above that top, which can matter more to its rate. Its cell is the wider one. The layer is crowded, in that its weakest molecule gains 1.4 eV less than a lone one in r²SCAN+rVV10. Any one molecule's loss can relieve that, so a fast loss may only thin the layer. ", "r²SCAN+rVV10": 0.38, "rev-vdW-DF2": 0.5, "optB88-vdW": 0.53}, {"member": "bare Pt(111)", "note": "C₅H₄N* + H₂O → pyridine + OH*. In r²SCAN+rVV10 its products lie 0.30 eV above that top, which can matter more to its rate. Its cell is the wider one. The layer is crowded, in that its weakest molecule gains 0.6 eV less than a lone one in r²SCAN+rVV10. Any one molecule's loss can relieve that, so a fast loss may only thin the layer.", "r²SCAN+rVV10": 1.32, "rev-vdW-DF2": 1.41, "optB88-vdW": 1.42}, {"member": "bare Ru(0001)", "note": "C₅H₄N* + H₂O → pyridine + OH*. A stretch of its way has no located saddle, and a higher one may lie there. Its cell is the wider one. The layer is crowded, in that its weakest molecule gains 1.0 eV less than a lone one in r²SCAN+rVV10. Any one molecule's loss can relieve that, so a fast loss may only thin the layer.", "r²SCAN+rVV10": 1.36, "rev-vdW-DF2": 1.43, "optB88-vdW": 1.36}, {"member": "bare TiN(100)", "note": "C₅H₄N* + H₂O → pyridine + OH*. Its cell is the wider one. ", "r²SCAN+rVV10": -0.71, "rev-vdW-DF2": -0.59, "optB88-vdW": -0.63}, {"member": "bare cubic TaN(100), distorted", "note": "C₅H₄N* + H₂O → pyridine + OH*. A stretch of its way has no located saddle, and a higher one may lie there. The layer is crowded, in that its weakest molecule gains up to 0.8 eV less than a lone one in r²SCAN+rVV10. Any one molecule's loss can relieve that, so a fast loss may only thin the layer. Our TaN(100) has only three planes, which may be too few. ", "r²SCAN+rVV10": 0.76, "rev-vdW-DF2": 0.91, "optB88-vdW": 0.86}]}, {"quantity": "the fastest reaction's barrier from the bound molecule, in eV"}, {"quantity": "the fastest reaction's effective free-energy barrier G at 250 °C and 10 Pa, in eV, such that its rate for a site is (kT/h) exp(−G/kT)"}]}